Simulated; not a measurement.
{"material": "amorphous SiO₂/largely crystalline HfO₂ with an oxide layer of 75% Sn and 25% Lu", "family": "dipole layers between amorphous silica and largely crystalline hafnia", "design": {"dopant": "Lu", "codopant": "Sn", "share": 75}, "added_cations_1e14_per_cm2": {"Lu": 1.81, "Sn": 5.44}, "method": "Learned potentials made this structure. NEP89 quenched the two films, and PET-MAD relaxed them, and then, with every mass set to 25 u, melted the middle of the stack at 5000 K, held it at 3200 K for 4.5 ps, cooled it to 1400 K in 9 ps and then to 100 K, and relaxed it. r²SCAN at 500 eV (PAW, Γ point, dipole correction) then relaxed it for up to 12 steps, towards 0.12 eV/Å. Atoms tagged 0 stayed where the potentials put them, and those tagged 2 moved as one body. The undoped stacks' and crystalline oxides' values were calculated beforehand in the DFT code, with the same PAW files. A threshold shift is the vacuum step of a blank, which is the same stack with a layer of HfO₂, less this stack's.", "check_against_measurements": "This method missed its check: for six elements, differences between mean shifts were 0.32 V off, where 0.25 was allowed and predicting no change gives 0.44. That supports a large change's direction, and not its size. The other quantities are unchecked. No measured shift was compared for Lu. No measured shift was compared for Sn.", "limits": "There is no silicon channel, gate metal or fixed charge, and the layer was put at the interface by hand. The potentials have no explicit long-range electrostatics. PET-MAD's energies favour large dipoles more than r²SCAN's do, so it probably exaggerates differences between layers. The slab's free faces can set its gap. The melt's height is fixed by an assumed volume for each oxide, which the added thickness mostly repeats.", "note": "This is one small glass. Its step scatters from glass to glass by 0.6 to 1.2 V, depending on the layer, so only the mean of many is a prediction. A state's shares are as the DFT code divides it among the atoms, and another division would give other shares.", "zero_of_the_shifts": "The blank only adds HfO₂ to HfO₂, which should shift nothing, yet its vacuum step lies 0.26 ± 0.05 V from that of the stack with no layer, for an unknown cause. So the zero of these shifts is unsure by about that much, and those from the blank were mostly more negative than the measured ones. This layer's mean shift is negative from the blank and positive from the stack with no layer, so the calculation doesn't show which way it moves a threshold.", "threshold_shift_of_all_cells_V": {"mean": -0.09, "standard_error": 0.071, "cells": 122, "mean_from_the_stack_with_no_layer": 0.162}, "r2SCAN": {"vacuum_step_hafnia_less_silica_eV": -1.687, "slab_gap_eV": 3.007, "highest_filled_state_shares": {"Si": 0.0, "O": 0.93, "Hf": 0.01, "Sn": 0.02, "Lu": 0.05}, "lowest_empty_state_shares": {"Si": 0.01, "O": 0.56, "Hf": 0.12, "Sn": 0.29, "Lu": 0.01}, "threshold_shift_V": -0.618, "largest_force_left_eV_per_angstrom": 0.102, "dopants": {"Lu": {"effective_coordination_number": 5.27, "oxygen_bond_angstrom": 2.229, "share_of_its_oxygens_on_Si": 0.5, "share_of_its_oxygens_on_Hf": 0.42}, "Sn": {"effective_coordination_number": 4.96, "oxygen_bond_angstrom": 2.026, "share_of_its_oxygens_on_Si": 0.38, "share_of_its_oxygens_on_Hf": 0.62}}, "Si_O_Si_bridges": 41, "oxygens_on_one_Si": 15, "O_O_bonds": 0}, "structure_from_the_learned_potentials": {"cell_angstrom": [10.5, 10.5, 29.0], "elements": "Si O Si Si Si O O Si O O Si O O O O O Si O Si O O O O Si O Si Si O O O O Si O O O Si Si Si O O O Si Si Si Si O Si O O O O O O Si O O Si O O O O O O O O O Si O O Si O O Hf Hf O O O O Hf O Hf O O O O O O O Hf O O O O Hf Hf O O O Hf Hf O O Hf Hf O O O Hf O O O O O O O Hf Hf O Hf O O O O O O O O Hf O Hf O Hf Hf O O Hf O Hf O Hf O Hf Hf O O O O Sn O O O O O O O Sn Sn Lu O O O Sn O O Lu Sn Sn", "tags": "00010100000110000111010101100011010000111011011010101100001101001110101121222121112211121121222212212221221122112221221111221112121121122122111111111111111111111111111", "positions_angstrom": [[4.517, 4.554, 6.072], [3.075, 4.313, 6.766], [4.161, 9.939, 6.09], [8.294, 6.996, 11.85], [8.043, 7.101, 6.155], [4.528, 1.082, 10.08], [4.951, 3.144, 5.416], [3.866, 0.668, 8.57], [1.1, 3.578, 8.433], [8.564, 9.489, 8.521], [5.426, 1.963, 6.433], [0.0, 9.368, 10.33], [0.33, 1.131, 11.523], [9.339, 2.092, 8.161], [1.422, 2.11, 6.325], [8.844, 5.83, 5.559], [1.598, 0.598, 6.906], [5.874, 9.391, 15.076], [4.599, 2.421, 11.101], [9.776, 6.48, 11.489], [9.036, 8.365, 6.217], [5.304, 3.872, 10.692], [6.899, 2.22, 6.999], [7.196, 8.409, 14.365], [2.257, 0.732, 8.384], [5.743, 5.442, 10.932], [8.891, 9.515, 10.105], [7.51, 6.721, 7.653], [4.508, 1.939, 7.787], [8.569, 0.456, 6.264], [1.909, 5.06, 11.439], [4.863, 7.291, 13.13], [5.689, 4.797, 7.179], [7.238, 5.788, 11.509], [2.621, 10.382, 5.87], [6.006, 6.187, 7.952], [9.541, 4.578, 6.274], [8.461, 1.982, 6.78], [8.252, 7.262, 13.51], [5.688, 6.128, 9.487], [0.93, 3.462, 13.064], [9.264, 9.726, 7.054], [2.378, 3.77, 12.291], [2.96, 9.639, 13.396], [1.624, 3.633, 6.88], [2.209, 9.862, 11.955], [0.64, 10.034, 11.683], [5.227, 0.574, 5.618], [7.298, 7.465, 15.719], [0.638, 4.596, 6.015], [3.515, 4.135, 13.388], [5.017, 7.252, 7.231], [3.516, 8.121, 13.333], [5.539, 0.074, 16.124], [9.304, 4.631, 7.908], [4.519, 5.859, 5.082], [5.155, 7.275, 5.604], [0.322, 10.137, 7.098], [5.418, 5.279, 18.276], [5.408, 2.15, 12.523], [6.736, 7.377, 5.22], [4.74, 6.316, 11.851], [4.384, 8.617, 5.183], [4.37, 9.854, 7.729], [8.079, 8.36, 10.934], [9.638, 3.162, 10.356], [9.371, 1.773, 11.224], [8.979, 3.137, 5.758], [1.963, 9.806, 14.712], [10.008, 3.449, 8.793], [3.006, 2.62, 11.351], [8.44, 0.529, 10.637], [3.608, 2.93, 22.398], [1.961, 0.793, 16.327], [8.852, 1.519, 21.913], [3.61, 1.557, 23.873], [1.861, 4.048, 22.096], [10.304, 0.277, 19.6], [0.11, 2.933, 22.394], [8.754, 8.579, 18.157], [5.54, 1.362, 19.774], [3.552, 5.32, 20.055], [5.357, 1.519, 21.912], [3.606, 6.817, 23.844], [3.984, 10.336, 16.623], [0.315, 5.272, 19.523], [6.65, 0.144, 17.28], [1.864, 9.304, 22.084], [5.248, 6.651, 19.801], [1.682, 7.699, 18.069], [7.109, 4.378, 23.917], [2.184, 10.265, 18.493], [3.605, 4.375, 23.918], [0.112, 8.187, 22.364], [5.357, 5.526, 23.482], [8.857, 4.044, 22.102], [4.912, 10.077, 19.206], [3.615, 9.613, 23.902], [8.862, 0.263, 23.49], [0.074, 9.066, 18.522], [5.357, 4.045, 22.106], [0.111, 4.378, 23.911], [7.112, 8.184, 22.369], [7.102, 3.314, 16.818], [0.108, 6.817, 23.836], [5.354, 6.772, 21.89], [5.369, 2.568, 18.113], [0.248, 3.937, 18.138], [5.366, 9.302, 22.087], [1.861, 6.777, 21.886], [5.8, 1.447, 15.215], [6.147, 8.405, 12.972], [7.106, 1.559, 23.874], [0.113, 9.615, 23.902], [0.111, 1.558, 23.864], [8.802, 1.763, 19.823], [3.613, 8.185, 22.366], [7.106, 6.818, 23.845], [5.622, 6.295, 16.35], [3.629, 7.878, 19.99], [7.065, 2.743, 20.317], [0.168, 2.72, 20.204], [8.853, 6.774, 21.887], [7.116, 9.614, 23.908], [10.371, 5.155, 16.605], [5.621, 7.831, 18.004], [8.167, 9.75, 14.342], [1.86, 5.526, 23.475], [0.242, 1.27, 14.948], [7.106, 2.931, 22.399], [7.573, 5.226, 16.672], [3.631, 8.788, 18.048], [8.858, 5.525, 23.477], [10.228, 7.706, 15.59], [6.827, 7.888, 20.258], [5.364, 0.263, 23.491], [1.865, 1.521, 21.911], [8.974, 6.158, 15.456], [8.861, 9.302, 22.085], [1.864, 0.263, 23.488], [3.527, 2.389, 20.009], [1.622, 1.293, 19.733], [1.752, 6.526, 19.819], [0.421, 8.045, 20.265], [5.265, 6.432, 14.412], [8.653, 2.15, 12.625], [8.236, 2.761, 15.404], [3.896, 3.943, 18.578], [8.827, 2.966, 18.155], [9.438, 4.845, 13.956], [2.288, 4.712, 17.676], [0.285, 10.052, 16.73], [4.15, 0.194, 13.479], [7.384, 0.316, 19.802], [1.535, 6.218, 14.192], [0.489, 5.614, 12.721], [9.769, 2.806, 14.138], [6.208, 0.31, 13.278], [1.389, 2.178, 17.912], [5.392, 4.123, 15.818], [2.975, 2.253, 15.565], [6.981, 9.191, 18.705], [10.345, 9.334, 12.891], [3.75, 7.201, 16.635], [1.741, 6.433, 16.177], [4.489, 2.872, 14.492], [10.223, 9.633, 14.83]]}, "structure_after_r2SCAN": {"cell_angstrom": [10.5, 10.5, 29.0], "elements": "Si O Si Si Si O O Si O O Si O O O O O Si O Si O O O O Si O Si Si O O O O Si O O O Si Si Si O O O Si Si Si Si O Si O O O O O O Si O O Si O O O O O O O O O Si O O Si O O Hf Hf O O O O Hf O Hf O O O O O O O Hf O O O O Hf Hf O O O Hf Hf O O Hf Hf O O O Hf O O O O O O O Hf Hf O Hf O O O O O O O O Hf O Hf O Hf Hf O O Hf O Hf O Hf O Hf Hf O O O O Sn O O O O O O O Sn Sn Lu O O O Sn O O Lu Sn Sn", "tags": "00010100000110000111010101100011010000111011011010101100001101001110101121222121112211121121222212212221221122112221221111221112121121122122111111111111111111111111111", "positions_angstrom": [[4.517, 4.554, 6.072], [3.075, 4.313, 6.766], [4.161, 9.939, 6.09], [8.157, 6.953, 11.808], [8.043, 7.101, 6.155], [4.5, 1.046, 10.08], [4.951, 3.144, 5.416], [3.866, 0.668, 8.57], [1.1, 3.578, 8.433], [8.564, 9.489, 8.521], [5.426, 1.963, 6.433], [-0.1, 9.272, 10.323], [0.247, 1.058, 11.477], [9.339, 2.092, 8.161], [1.422, 2.11, 6.325], [8.844, 5.83, 5.559], [1.598, 0.598, 6.906], [5.703, 9.27, 15.007], [4.502, 2.389, 11.078], [9.626, 6.427, 11.42], [9.036, 8.365, 6.217], [5.212, 3.822, 10.647], [6.899, 2.22, 6.999], [7.021, 8.318, 14.323], [2.257, 0.732, 8.384], [5.63, 5.389, 10.897], [8.803, 9.465, 10.101], [7.51, 6.721, 7.653], [4.508, 1.939, 7.787], [8.569, 0.456, 6.264], [1.75, 4.97, 11.37], [4.715, 7.185, 13.067], [5.689, 4.797, 7.179], [7.1, 5.734, 11.523], [2.621, 10.382, 5.87], [6.006, 6.187, 7.952], [9.541, 4.578, 6.274], [8.461, 1.982, 6.78], [8.123, 7.204, 13.467], [5.652, 6.11, 9.474], [0.791, 3.364, 13.006], [9.264, 9.726, 7.054], [2.233, 3.691, 12.23], [2.831, 9.534, 13.347], [1.624, 3.633, 6.88], [2.082, 9.732, 11.909], [0.524, 9.958, 11.658], [5.227, 0.574, 5.618], [7.118, 7.349, 15.656], [0.638, 4.596, 6.015], [3.356, 4.051, 13.342], [5.017, 7.252, 7.231], [3.379, 8.016, 13.307], [5.37, -0.04, 16.046], [9.304, 4.631, 7.908], [4.519, 5.859, 5.082], [5.155, 7.275, 5.604], [0.322, 10.137, 7.098], [5.251, 5.104, 18.184], [5.289, 2.114, 12.511], [6.736, 7.377, 5.22], [4.572, 6.233, 11.774], [4.384, 8.617, 5.183], [4.37, 9.854, 7.729], [7.941, 8.326, 10.905], [9.606, 3.138, 10.351], [9.3, 1.725, 11.178], [8.979, 3.137, 5.758], [1.815, 9.706, 14.643], [10.008, 3.449, 8.793], [2.903, 2.561, 11.29], [8.356, 0.482, 10.614], [3.402, 2.749, 22.279], [1.798, 0.676, 16.23], [8.646, 1.338, 21.794], [3.404, 1.377, 23.753], [1.655, 3.867, 21.977], [10.111, 0.119, 19.478], [-0.096, 2.752, 22.274], [8.558, 8.431, 18.064], [5.344, 1.207, 19.665], [3.351, 5.157, 19.928], [5.151, 1.338, 21.793], [3.4, 6.637, 23.724], [3.821, 10.204, 16.537], [0.147, 5.108, 19.393], [6.488, 0.007, 17.194], [1.657, 9.124, 21.965], [5.064, 6.49, 19.691], [1.493, 7.557, 17.956], [6.903, 4.197, 23.798], [2.009, 10.113, 18.41], [3.399, 4.195, 23.799], [-0.094, 8.007, 22.245], [5.151, 5.345, 23.363], [8.651, 3.864, 21.982], [4.737, 9.908, 19.106], [3.409, 9.433, 23.783], [8.656, 0.082, 23.371], [-0.119, 8.908, 18.406], [5.151, 3.865, 21.987], [-0.095, 4.197, 23.792], [6.906, 8.004, 22.249], [6.932, 3.177, 16.731], [-0.098, 6.637, 23.717], [5.148, 6.592, 21.771], [5.161, 2.405, 18.001], [0.055, 3.776, 18.012], [5.16, 9.122, 21.968], [1.655, 6.597, 21.767], [5.636, 1.339, 15.157], [6.0, 8.287, 12.908], [6.9, 1.379, 23.754], [-0.093, 9.434, 23.783], [-0.095, 1.378, 23.744], [8.609, 1.598, 19.709], [3.407, 8.004, 22.247], [6.9, 6.637, 23.726], [5.454, 6.155, 16.26], [3.436, 7.71, 19.879], [6.864, 2.578, 20.19], [-0.037, 2.557, 20.089], [8.647, 6.593, 21.768], [6.909, 9.434, 23.788], [10.198, 4.99, 16.472], [5.438, 7.674, 17.907], [7.988, 9.669, 14.301], [1.654, 5.345, 23.356], [0.089, 1.188, 14.878], [6.9, 2.751, 22.28], [7.407, 5.086, 16.562], [3.445, 8.643, 17.95], [8.652, 5.345, 23.358], [10.043, 7.607, 15.573], [6.635, 7.726, 20.15], [5.158, 0.083, 23.372], [1.659, 1.34, 21.792], [8.796, 6.053, 15.37], [8.655, 9.122, 21.966], [1.658, 0.083, 23.369], [3.336, 2.238, 19.913], [1.419, 1.132, 19.626], [1.564, 6.375, 19.702], [0.222, 7.878, 20.144], [5.114, 6.295, 14.328], [8.541, 2.084, 12.559], [8.062, 2.638, 15.31], [3.704, 3.785, 18.459], [8.639, 2.815, 18.045], [9.264, 4.751, 13.858], [2.108, 4.547, 17.54], [0.095, 9.972, 16.656], [4.016, 0.096, 13.388], [7.191, 0.154, 19.71], [1.337, 6.177, 14.081], [0.314, 5.501, 12.629], [9.622, 2.729, 14.086], [6.087, 0.213, 13.19], [1.206, 2.031, 17.811], [5.22, 4.0, 15.736], [2.818, 2.127, 15.474], [6.79, 9.038, 18.609], [10.178, 9.292, 12.851], [3.567, 7.037, 16.55], [1.55, 6.298, 16.082], [4.327, 2.765, 14.417], [10.036, 9.538, 14.78]]}, "run_times": ["melt and quench of 2 cells with the learned potential PET-MAD, 64 runs (167 atoms): 2,305 to 6,877 s each on 4 vCPUs (AMD EPYC, Intel Xeon).", "r²SCAN relaxation, 128 runs (167 atoms): 154 to 1,148 s each on 16 vCPUs (AMD EPYC, Intel Xeon).", "HSE06 single point, 4 runs (167 atoms): 559 to 958 s each on 16 vCPUs (AMD EPYC, Intel Xeon)."]}